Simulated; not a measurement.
{"formula": "MnHfV2O6", "space_group": "P1", "property": "electric field gradients and quadrupole couplings", "method": {"name": "r²SCAN+U (U = 1.7 eV on Mn and 1 eV on V)", "program": "dft", "known_error": "In our tests on 74 crystals, none a known magnet or with a U, 83 quadrupole couplings lay typically 10% from the measured ones, but small ones can be far off, and in four salts with nearly degenerate d orbitals Fe's Mössbauer splittings were mostly 1.6 to 3 times too large."}, "notes": ["The gradients are for atoms at rest. Vzz is the tensor's principal value of largest size. A coupling is the size of eQVzz/h, for the isotope's tabulated quadrupole moment Q (Stone, IAEA, INDC(NDS)-0833, 2021). A site's number counts its element's sites in the structure's order.", "Spin–orbit coupling is left out, which can move the gradients at and beside Hf. In our tests it moved some heavy elements' by next to nothing, and Bi's in Bi₂Se₃ by over half.", "The gradients are those of the magnetic state, whose order, uneven filling of the orbitals or slight distortion can give a site a gradient or an asymmetry that the structure's symmetry forbids. Where it makes a site's atoms differ, the largest is given. An NQR line leaves out the hyperfine field of that order, which would split it.", "The remaining notes are on the crystal's structure and ground state.", "In our tests on oxides, the gap in r²SCAN with a U missed measured ones by 0.5 eV on average, and was about as often too wide as too narrow.", "r²SCAN+U can choose the wrong magnetic order, or give one to a crystal that really has none."], "caution": "Some of these results are doubtful; see the notes after them.", "values": {"sites": {"Mn": {"Vzz_1e21_V_per_m2": 3.6, "asymmetry": 0.1, "isotope": "55Mn", "quadrupole_coupling_size_MHz": 28.7, "highest_NQR_line_MHz": 8.6}, "Hf": {"Vzz_1e21_V_per_m2": 19.1, "asymmetry": 0.12, "isotope": "177Hf", "quadrupole_coupling_size_MHz": 1557, "highest_NQR_line_MHz": 333}, "V1": {"Vzz_1e21_V_per_m2": -7.45, "asymmetry": 0.32, "Vzz_axis": "towards a neighbouring O", "isotope": "51V", "quadrupole_coupling_size_MHz": 9.37, "highest_NQR_line_MHz": 1.99}, "V2": {"Vzz_1e21_V_per_m2": -7.48, "asymmetry": 0.38, "Vzz_axis": "towards a neighbouring O", "isotope": "51V", "quadrupole_coupling_size_MHz": 9.4, "highest_NQR_line_MHz": 1.99}, "O1": {"Vzz_1e21_V_per_m2": 2.93, "asymmetry": 0.86, "isotope": "17O", "quadrupole_coupling_size_MHz": 1.81, "highest_NQR_line_MHz": 0.49}, "O2": {"Vzz_1e21_V_per_m2": -2.82, "asymmetry": 1.0, "isotope": "17O", "quadrupole_coupling_size_MHz": 1.75, "highest_NQR_line_MHz": 0.462}, "O3": {"Vzz_1e21_V_per_m2": 3.13, "asymmetry": 0.37, "isotope": "17O", "quadrupole_coupling_size_MHz": 1.94, "highest_NQR_line_MHz": 0.566}, "O4": {"Vzz_1e21_V_per_m2": 2.41, "asymmetry": 0.95, "isotope": "17O", "quadrupole_coupling_size_MHz": 1.49, "highest_NQR_line_MHz": 0.398}, "O5": {"Vzz_1e21_V_per_m2": -3.34, "asymmetry": 0.51, "isotope": "17O", "quadrupole_coupling_size_MHz": 2.07, "highest_NQR_line_MHz": 0.593}, "O6": {"Vzz_1e21_V_per_m2": 2.93, "asymmetry": 0.19, "isotope": "17O", "quadrupole_coupling_size_MHz": 1.81, "highest_NQR_line_MHz": 0.54}}}, "structure": {"cell": {"a": 5.21, "b": 5.227, "c": 5.527, "alpha": 89.37, "beta": 117.92, "gamma": 119.78}, "sites": [["Mn", "1a", 0, 0, 0], ["Hf", "1a", 0.9949, 0.4933, 0.4792], ["V", "1a", 0.5768, 0.2874, 0.859], ["V", "1a", 0.5778, 0.7906, 0.3597], ["O", "1a", 0.0712, 0.4104, 0.1486], ["O", "1a", 0.0904, 0.18, 0.646], ["O", "1a", 0.4666, 0.8913, 0.6401], ["O", "1a", 0.495, 0.0734, 0.1541], ["O", "1a", 0.7406, 0.6648, 0.1589], ["O", "1a", 0.742, 0.5577, 0.6405]], "relaxed_in": "r²SCAN+U (U = 1.7 eV on Mn and 1 eV on V)", "starting_structure": "a calculated one from the Alexandria database"}, "ground_state": {"method": "r²SCAN+U", "program": "dft", "energy_above_hull_meV_per_atom": 80, "magnetic_order": "ferrimagnetic"}, "notes_on_the_results": {"notes": ["By Löwdin's projections, V1's d orbitals hold 3.27 electrons, and dxy + dx²−y² − (dxz + dyz)/2 − dz² is −0.64, with z along the axis of Vzz; V2's d orbitals hold 3.28 electrons, and dxy + dx²−y² − (dxz + dyz)/2 − dz² is −0.64, with z along the axis of Vzz. These counts move charge from anions to cations, so they compare only between sites with like neighbours, and to about 0.03 electron. A positive imbalance makes Vzz more positive, but uneven p orbitals, which aren't counted, often outweigh it.", "Where the asymmetry is near 1, Vzz's sign and axis say little.", "The remaining notes are on the crystal's structure and ground state.", "The electrons with a U may settle in several states, and this is the lowest that a search found in this cell."]}, "run_times": {"this_property": ["r²SCAN+U single point with electric field gradients (10 atoms, 7×7×7 k-mesh, spin-polarised): 47 s on 16 vCPUs (AMD EPYC).", "r²SCAN+U single point (10 atoms, 7×7×7 k-mesh, spin-polarised): 68 s on 16 vCPUs (AMD EPYC).", "Together these used 31 vCPU-minutes."]}}